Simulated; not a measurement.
{"formula": "Cm2Tl3Pb3", "space_group": "Pmmm", "property": "relaxed structure and formation energy", "method": {"name": "r²SCAN", "program": "dft", "known_error": "On compounds of Pa to Cm in our tests, with or without rVV10, it missed over 50 measured formation enthalpies by 0.07 to 0.08 eV per atom and 147 volumes by 2.2% on average."}, "notes": ["DFT took every step of the relaxation. No distortion of lower symmetry was looked for, except any that an order of spins or orbitals brings, so the crystal may be unstable against one.", "The values with spin–orbit coupling rest on a further run, with no atom moved and the spins started along c. All the others leave it out. With Pa to Cm we haven't tested the coupling's effect on the formation energy against measurement, and it can differ much between functionals and between programs.", "The hull is built from a list of measured and predicted phases of these elements, in the same method. Most of those were relaxed by a learned potential and then loosely by DFT, which in a few left the potential's cell as it was.", "In our tests the cohesive energies of Th to Cm missed by up to 1 eV per atom.", "Without spin–orbit coupling, which lowers free atoms of Tl, Pb, Bi and Po, the cohesive energy is too high.", "The density takes Cm's mass number as 247.", "The states at the Fermi level are averaged over about 0.1 eV.", "A label such as Tl1 counts that element's sites, in the structure's order.", "Our list of phases has no other structure of this formula, so none was compared.", "Nearly all the compounds of Cm from which the hull is built are copies of like elements' compounds, so a missing competing phase is likelier than usual.", "Curium has no stable isotope, so this crystal is radioactive.", "r²SCAN can choose the wrong magnetic order in a metal."], "structure": {"cell": {"a": 4.84, "b": 4.812, "c": 9.679}, "sites": [["Cm", "2q", 0, 0, 0.2529], ["Tl", "1b", 0.5, 0, 0], ["Tl", "1d", 0.5, 0, 0.5], ["Tl", "1e", 0, 0.5, 0], ["Pb", "1g", 0, 0.5, 0.5], ["Pb", "2t", 0.5, 0.5, 0.2478]], "relaxed_in": "r²SCAN", "before_relaxation": {"source": "a calculated one, made by putting other elements into a structure from the Materials Project or the Crystallography Open Database, with its cell estimated from like compounds, by learned potentials and a fit to DFT's volumes", "space_group": "Pmmm", "cell": {"a": 4.785, "b": 4.789, "c": 9.742}, "sites": [["Cm", "2q", 0, 0, 0.2518], ["Tl", "1b", 0.5, 0, 0], ["Tl", "1d", 0.5, 0, 0.5], ["Tl", "1e", 0, 0.5, 0], ["Pb", "1g", 0, 0.5, 0.5], ["Pb", "2t", 0.5, 0.5, 0.2478]]}}, "values": {"formation_energy_eV_per_atom": -0.323, "energy_above_hull_meV_per_atom": 0, "cohesive_energy_eV_per_atom": 3.11, "band_gap_eV": 0.0, "states_at_fermi_level_per_eV_per_atom": 0.52, "unenhanced_sommerfeld_coefficient_mJ_per_K2_per_mol_of_atoms": 1.24, "density_g_per_cm3": 12.74, "volume_Å3_per_atom": 28.17, "magnetic_order": "antiferromagnetic", "kind_of_order_is_decided_in_this_method": true, "net_moment_μB_per_formula_unit": 0.0, "formation_energy_with_spin_orbit_eV_per_atom": -0.341, "band_gap_with_spin_orbit_eV": 0.0, "states_at_fermi_level_with_spin_orbit_per_eV_per_atom": 0.6, "dimensions_of_bonding": 3, "is_polar": false, "nearest_neighbours_Å": {"Cm–Pb": 3.39, "Cm–Tl": 3.4, "Tl–Pb": 3.4}, "neighbours": {"Cm": "6 Pb (2 at 3.39 and 4 at 3.41 Å) and 6 Tl (2 at 3.40, 2 at 3.43 and 2 at 3.44 Å) [cuboctahedron]", "Tl1": "4 Pb at 3.40 Å, 4 Tl at 3.41 Å and 4 Cm at 3.44 Å", "Tl2": "4 Cm at 3.40 Å and 8 Pb (4 at 3.41 and 4 at 3.43 Å) [cuboctahedron]", "Tl3": "4 Pb at 3.41 Å, 4 Tl at 3.41 Å and 4 Cm at 3.43 Å", "Pb1": "4 Cm at 3.39 Å, 4 Tl at 3.41 Å and 4 Pb at 3.44 Å [cuboctahedron]", "Pb2": "6 Tl (2 at 3.40, 2 at 3.41 and 2 at 3.43 Å), 4 Cm at 3.41 Å and 2 Pb at 3.44 Å [cuboctahedron]"}, "lowest_mixture_of_other_formulas": [{"formula": "Cm2TlPb5", "space_group": "Pbam", "share_of_atoms": 0.6, "formation_energy_eV_per_atom": -0.355, "structure_is_by_analogy": true}, {"formula": "CmTl3", "space_group": "Pm-3m", "share_of_atoms": 0.4, "formation_energy_eV_per_atom": -0.249, "structure_is_by_analogy": true}], "energy_above_that_mixture_meV_per_atom": -11}, "notes_on_the_results": {"notes": ["The formation energy is relative to antiferromagnetic distorted double hcp Cm, hcp Tl and fcc Pb.", "The relaxed crystal is itself among the listed phases, one built by analogy with a form of La₂Tl₃Pb₃."]}, "run_times": {"relaxation_and_ground_state": ["r²SCAN single point, 4 runs (8 atoms, spin-polarised): from 14 s (48 k-points) to 38 s (144 k-points, light settings) on 4 vCPUs (AMD EPYC), summing to 1.8 min.", "r²SCAN single point, 16 runs (spin-polarised): from 18 s (16 atoms, 72 k-points, light settings) to 70 s (16 atoms, 192 k-points) on 16 vCPUs (Intel Xeon), summing to 9.6 min.", "r²SCAN relaxation, 3 runs (spin-polarised): from 1.7 min (16 atoms, 192 k-points, 6 steps) to 3.4 min (8 atoms, 384 k-points, 6 steps) on 16 vCPUs, summing to 7.4 min.", "r²SCAN single point with band energies (16 atoms, 192 k-points, bands at 120 k-points, spin-polarised): 2.3 min on 16 vCPUs (Intel Xeon).", "r²SCAN single point with density of states (16 atoms, 54 k-points, 432-point k-mesh for the density of states, spin-polarised): 58 s on 16 vCPUs (Intel Xeon).", "r²SCAN+SOC single point with density of states (16 atoms, 54 k-points, 432-point k-mesh for the density of states): 17 min on 16 vCPUs (Intel Xeon).", "Together these used 9.9 vCPU-hours."]}}